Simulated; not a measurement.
{"formula": "LaMnN2", "space_group": "C2", "property": "magnetic ground state among collinear orders", "method": {"name": "r²SCAN", "program": "dft", "known_error": "On insulators without a U in our tests, it told rightly whether a magnet has a net moment or is an antiferromagnet in 124 of 135, missed measured ordered moments by 0.4 μB on average, and gave an order to 9 of 22 that really have none. Its competing phases and elements may have used any of our builds. Put on one zero, their energies agreed within 0.13 meV per atom in nine of ten, but about one magnetic run in fifty ended in another state."}, "notes": ["The moments are spins alone, and a site's is that within a sphere whose radius is about 0.4 of its atom's shortest bond.", "A label such as Mn1 counts that element's sites, in the structure's order."], "caution": "Some of these results are doubtful; see the notes after them.", "structure": {"cell": {"a": 9.483, "b": 5.749, "c": 6.534, "beta": 90.32}, "sites": [["La", "2a", 0, 0, 0], ["La", "4c", 0.1771, 0.49, 0.6697], ["Mn", "2b", 0, 0.0688, 0.5], ["Mn", "4c", 0.1971, 0.4608, 0.1682], ["N", "4c", 0.0697, 0.2568, 0.3099], ["N", "4c", 0.1433, 0.921, 0.6211], ["N", "4c", 0.2221, 0.7635, 0.0505]], "relaxed_in": "r²SCAN", "starting_structure": "a calculated one from the Alexandria database"}, "values": {"magnetic_order": "antiferromagnetic", "kind_of_order_is_decided_in_this_method": true, "net_moment_μB_per_formula_unit": 0.0, "site_moments_μB": {"Mn1": [1.47, -1.47], "Mn2": [3.07, -3.07], "N2": [0.04, -0.04], "N1": [0.04, -0.04]}, "list_of_orders_from_another_structure_or_filling": [{"order": "spins opposed in 2/3 of the Mn–Mn pairs at 3.70 Å, 1/3 at 4.49 Å and 2/3 at 5.63 Å", "energy_meV_per_magnetic_atom": -80}, {"order": "spins opposed in 2/3 of the Mn–Mn pairs at 3.70 Å, 2/3 at 4.49 Å and none at 5.63 Å", "energy_meV_per_magnetic_atom": -77}, {"order": "an order that has the ground state's share of opposed spins among its nearest pairs (spins opposed in 2/3 of the Mn–Mn pairs at 3.70 Å, 2/3 at 4.49 Å and 2/3 at 5.63 Å)", "energy_meV_per_magnetic_atom": -77}, {"order": "spins opposed in 2/3 of the Mn–Mn pairs at 3.70 Å, none at 4.49 Å and 2/3 at 5.63 Å", "energy_meV_per_magnetic_atom": -68}, {"order": "spins opposed in all of the Mn–Mn pairs at 3.70 Å, all at 4.49 Å and none at 5.63 Å", "energy_meV_per_magnetic_atom": -9.1}, {"order": "parallel spins", "energy_meV_per_magnetic_atom": 0}]}, "ground_state": {"method": "r²SCAN", "program": "dft", "energy_above_hull_meV_per_atom": 19}, "notes_on_the_results": {"notes": ["By their coarse meshes of k-points, the list's energies can be several meV off.", "The runs in the list of orders may have had another structure, spin state or filling of the orbitals than the ground state, so their energies needn't measure the coupling of its spins.", "The starting structure has space group P3_121 with 12 atoms in the primitive cell.", "The crystal lies 19 meV per atom above another structure of this formula, one from our own calculations in space group Pmmn.", "Spins are opposed in half of the Mn1–Mn2 pairs at 3.65 Å and in all of the Mn2–Mn2 pairs at 3.76 Å. The spins form alternating (1 0 −1) layers, 2.7 Å apart. The pairs that N bridges at over 140° are Mn–N–Mn at 3.65 Å (143 to 161°), half opposed; and Mn–N–Mn at 3.76 Å (149°), all opposed.", "This is the lowest state found from ten collinear starts and from another calculation's result. The list's distances and energies, per Mn, are from rougher runs with fewer k-points, on the structure relaxed from parallel spins. With the two compared states relaxed and with the full k-points, this state lies 233 meV per Mn below parallel spins. The two may differ in their structure, moments or orbitals as well as their order, so that needn't be a coupling of the spins, and the lead may be smaller. The list leaves out further states.", "Calculated moments can open a gap as narrow as this crystal's in one that is really a metal, as r²SCAN's do in TaSe₂, though a real gap may also be wider.", "The search for the ground state also went on from the structure and moments of another calculation of this crystal, which had ended lower than its usual starts, and whose times aren't counted here. That calculation began from its own structure, in space group P1, which may have been a measured one."]}}